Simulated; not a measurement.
{"formula": "Ba3In2O5Te", "space_group": "P4/mmm", "property": "Seebeck coefficient against doping and temperature", "of": {"carriers": "holes"}, "method": {"name": "Boltzmann equation at a constant relaxation time, on HSE06's bands with spin–orbit coupling, as our own script fitted them to its levels and r²SCAN's", "program": "The DFT code and BoltzTraP2 26.3.1", "known_error": "In our tests on five undoped semimetals at 300 K, it had the wrong sign in two, and missed the measured coefficients by 8 to 79 μV/K, while it gave another, Fe₂VAl, a false gap of about 1 eV. In later tests with the DFT code on ScAs and WSi₂, whose bands overlap by over 1 eV, it had the right signs, and missed their small coefficients by up to 7 μV/K. In our tests on 16 doped crystals with gaps under 1 eV in r²SCAN, it missed 66 measured coefficients by 20 μV/K in the median, and nine in ten by under 70. Our checks add no k-points between the lines that a note describes, so a value can occasionally be off by several times what they show, above all where many bands cross near an edge, as in a supercell."}, "notes": ["The undoped values hang on the gap, and the coefficient above all on the assumption that electrons and holes have the same relaxation time. At 300 K they hold only for a perfect crystal, since a real one's defects can outnumber so few carriers.", "Each mass is that of one parabolic band with as many holes and the same conductivity or Seebeck coefficient. Those are of the holes alone, and count the undoped crystal's own among them.", "While one sign of carrier conducts, the coefficient depends on how the relaxation time changes with energy, and not on its length. The second set of values has scattering in proportion to the density of states, which in doped crystals missed measurements by more, nearly always falling short, and sometimes had the wrong sign.", "Doping only moves the Fermi level in the static crystal's bands, which is crude at 10²¹ per cm³. Phonon drag and polarons are left out, and whether the crystal can be so doped or so heated isn't calculated.", "The remaining notes are on the crystal's structure and ground state.", "The gap of an oxide of Zn, Cd, In or tetravalent Sn in r²SCAN is often half the real one.", "With spin–orbit coupling a gap in r²SCAN is usually too narrow, so it needn't be nearer the real one than the gap without."], "caution": "Some of these results are doubtful; see the notes after them.", "structure": {"cell": {"a": 4.266, "c": 11.963}, "sites": [["Ba", "1a", 0, 0, 0], ["Ba", "2g", 0, 0, 0.3347], ["In", "2h", 0.5, 0.5, 0.1727], ["O", "1c", 0.5, 0.5, 0], ["O", "4i", 0, 0.5, 0.1942], ["Te", "1d", 0.5, 0.5, 0.5]], "relaxed_in": "r²SCAN", "starting_structure": "a calculated one, made by putting other elements into a structure from the Materials Project or the Crystallography Open Database and relaxing it with the learned potential PET-OMat"}, "values": {"net_doping_per_cm3": [1e+18, 1e+19, 1e+20, 1e+21], "seebeck_coefficient_microvolt_per_K": {"300 K": [485, 288, 102, 73], "600 K": [171, 369, 194, 106], "900 K": [-127, 209, 265, 128]}, "seebeck_coefficient_with_scattering_by_density_of_states_microvolt_per_K": {"300 K": [468, 270, 77, 22], "600 K": [-322, 262, 131, 57], "900 K": [-276, -223, 155, 87]}, "seebeck_coefficient_by_axis_microvolt_per_K": {"a": {"300 K": [486, 288, 102, 73], "600 K": [278, 372, 194, 106], "900 K": [-40, 281, 266, 128]}, "c": {"300 K": [null, null, null, null], "600 K": [-536, null, null, null], "900 K": [-355, -441, null, null]}}, "conductivity_over_relaxation_time_1e18_per_ohm_m_s": {"300 K": [0.039, 0.39, 3.5, 24], "600 K": [0.061, 0.33, 3.1, 24], "900 K": [0.43, 0.43, 2.8, 24]}, "conductivity_over_relaxation_time_by_axis_1e18_per_ohm_m_s": {"a": {"300 K": [0.059, 0.58, 5.2, 36], "600 K": [0.079, 0.5, 4.6, 36], "900 K": [0.47, 0.58, 4.2, 36]}, "c": {"300 K": [null, null, null, null], "600 K": [0.024, null, null, null], "900 K": [0.36, 0.13, null, null]}}, "undoped_seebeck_coefficient_microvolt_per_K": {"300 K": -369, "600 K": -217, "900 K": -161}, "undoped_seebeck_coefficient_with_scattering_by_density_of_states_microvolt_per_K": {"300 K": -699, "600 K": -377, "900 K": -271}, "undoped_seebeck_coefficient_by_axis_microvolt_per_K": {"a": {"300 K": -201, "600 K": -119, "900 K": -86}, "c": {"300 K": -796, "600 K": -457, "900 K": -342}}, "undoped_conductivity_over_relaxation_time_1e18_per_ohm_m_s": {"300 K": 0.0005, "600 K": 0.07, "900 K": 0.47}, "undoped_conductivity_over_relaxation_time_by_axis_1e18_per_ohm_m_s": {"a": {"300 K": 0.00054, "600 K": 0.074, "900 K": 0.49}, "c": {"300 K": 0.00042, "600 K": 0.061, "900 K": 0.41}}, "undoped_carriers_of_each_sign_per_cm3": {"300 K": 3100000000000000.0, "600 K": 4.6e+17, "900 K": 3.3e+18}, "fermi_level_below_the_valence_band_top_eV": {"300 K": [-0.09, -0.03, 0.06, 0.27], "600 K": [-0.22, -0.11, 0.03, 0.26], "900 K": [-0.29, -0.21, -0.03, 0.24]}, "conductivity_mass_in_electron_masses": {"300 K": [0.72, 0.73, 0.81, 1.2], "600 K": [0.85, 0.86, 0.92, 1.2], "900 K": [0.98, 0.98, 1.0, 1.2]}, "seebeck_mass_in_electron_masses": {"300 K": [0.94, 0.92, 0.79, 2.5], "600 K": [0.94, 0.94, 0.99, 1.9], "900 K": [1.2, 1.2, 1.2, 1.6]}, "highest_power_factor_over_relaxation_time_1e10_W_per_m_K2_s": {"300 K": 13, "600 K": 27, "900 K": 39}, "doping_at_that_power_factor_per_cm3": {"300 K": 1e+21, "600 K": 1e+21, "900 K": 9e+20}, "seebeck_coefficient_at_that_power_factor_microvolt_per_K": {"300 K": 73, "600 K": 106, "900 K": 132}, "with_a_coefficient_of_at_least_100_microvolt_per_K": {"highest_power_factor_over_relaxation_time_1e10_W_per_m_K2_s": {"300 K": 4.4}, "doping_at_that_power_factor_per_cm3": {"300 K": 4e+19}, "seebeck_coefficient_at_that_power_factor_microvolt_per_K": {"300 K": 171}}, "gap_of_these_bands_eV": 0.42}, "ground_state": {"method": "r²SCAN", "program": "dft", "energy_above_hull_meV_per_atom": 0, "magnetic_order": "none"}, "notes_on_the_results": {"notes": ["The bands are r²SCAN's, corrected by a fit to HSE06's own levels at 46 k-points. Near the edges the fit misses a point that is left out of it by about 1 meV, on average.", "The bands have a gap of 0.42 eV, against a gap of 0.03 eV in r²SCAN with spin–orbit coupling. HSE06 was made self-consistent on a thin k-mesh, which can widen a narrow gap by about 0.05 eV.", "Within 0.3 eV of their top, the valence bands have maxima at Γ (one valley).", "The sums count the calculated bands' states within 1.2 eV of the band edges, with BoltzTraP2's limit on the Fermi function's argument (fd._FD_XMAX) set to 60. For the second set, our script finds the mean squared velocity at each energy in bins of 0.005 meV, on up to eight randomly shifted k-meshes.", "BoltzTraP2 interpolated the bands from 453 k-points that symmetry leaves distinct, and misses further points near the edges by about 1 meV. The crystal's lattice planes lie up to 12.0 Å apart, so each k-point near a band edge was put on a line of 16 across the zone, at right angles to those planes. As a check, the sums were repeated with lines of half as many, and with a Fourier series that is smoother from one line to the next, each time with other random shifts. That changes the given tables of Seebeck coefficients and conductivities by 3% or less, with a coefficient's size taken as at least 86 μV/K and at most 500. Any that it changes by over 5%, or doesn't give, is null, as is an axis's coefficient wherever its conductivity is. So is any mass or power factor that rests on one, or itself changes by over 10%, or whose best doping isn't settled. The values along an axis are null wherever it conducts under 2% as well as the best, since the fit's errors of a few meV can exceed the bands' own dispersion along it.", "The undoped crystal's own electrons and holes change the coefficient by 10 μV/K or more up to 10¹⁸ per cm³ at 600 K and up to 10¹⁹ at 900 K, and the second set's often at heavier doping and lower temperature too. Those values, of which some even have their sign reversed, hang on the gap, and on giving electrons and holes the same relaxation time.", "The values without an axis are for grains of all orientations side by side. It can conduct under 5% as well along c as it does at best, so the coefficient there is of little use, and a few carriers of the other sign can set it.", "The highest power factor is sought among the dopings of 10¹⁷ to 10²¹ per cm³ that give the coefficient the carriers' own sign, and leave the Fermi level within 0.5 eV of the gap. At 300 and 600 K it is still rising at one of those limits. At 300 K its coefficient is under 100 μV/K in size, so the carriers' own conduction of heat would leave a poor thermoelectric."]}, "run_times": {"this_property": ["r²SCAN+SOC single point with band energies, 6 runs (11 atoms, 100 k-points): from 4 s (bands at 5 k-points) to 18 s (bands at 47 k-points) on 16 vCPUs, summing to 60 s.", "Gaussian-process model of a hybrid's correction to the bands, 3 runs: 1 s each on 4 vCPUs (Intel Xeon), summing to 3 s.", "HSE06+SOC single point with band energies, 2 runs (11 atoms, 16 k-points, light settings): 40 s (bands at 18 k-points) and 3.1 min (bands at 22 k-points) on 16 vCPUs.", "r²SCAN+SOC single point with band energies, 3 runs (11 atoms, 100 k-points, bands at 105 k-points): 45 to 50 s each on 16 vCPUs (Intel Xeon), summing to 2.4 min.", "BoltzTraP2, band interpolation and Boltzmann transport, 3 runs (11 atoms, 4 bands): from 6 s (249 irreducible k-points) to 11 s (453 irreducible k-points) on 4 vCPUs (AMD EPYC), summing to 26 s.", "BoltzTraP2, band interpolation and search for valleys (11 atoms, 4 bands, 144 irreducible k-points): 2 s on 4 vCPUs (AMD EPYC).", "Together these used 2.0 vCPU-hours."]}}